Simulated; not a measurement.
{"formula": "TaNbS", "space_group": "P4/nmm", "property": "plasma frequency and Fermi velocity", "method": {"name": "r²SCAN", "program": "The DFT code and BoltzTraP2 26.3.1", "known_error": "In our tests on 28 metals, its plasma frequencies missed the measured ones by 13% in the median and were mostly too high, most of all in the magnets Fe and FeSn, at 1.7 and 2.6 times the measured."}, "notes": ["BoltzTraP2 interpolated the bands from 1200 irreducible k-points. The sums over the Fermi surface are at 300 K, without spin–orbit coupling. The plasma frequency is Drude's, unscreened. All electrons are taken to have one mean free path λ, which isn't calculated. Correlations that make electrons heavier are left out."], "values": {"plasma_frequency_eV": 3.3, "rms_fermi_velocity_1e5_m_per_s": 3.38, "resistivity_times_mean_free_path_1e-16_ohm_m2": 18.5, "lowest_plasma_frequency_eV": 2.19, "highest_plasma_frequency_eV": 3.73, "resistivity_times_mean_free_path_along_best_axis_1e-16_ohm_m2": 14.6, "resistivity_times_mean_free_path_along_worst_axis_1e-16_ohm_m2": 40.3}, "structure": {"origin_choice": 2, "cell": {"a": 3.33, "c": 9.358}, "sites": [["Ta", "2c", 0.25, 0.25, 0.0838], ["Nb", "2c", 0.25, 0.25, 0.7306], ["S", "2c", 0.25, 0.25, 0.3689]], "relaxed_in": "r²SCAN", "starting_structure": "a calculated one from the Open Quantum Materials Database"}, "ground_state": {"method": "r²SCAN", "program": "dft", "energy_above_hull_meV_per_atom": 9, "magnetic_order": "none"}, "notes_on_the_results": {"notes": ["The plasma frequency is 3.73 eV in the ab plane and 2.19 along c, with a root mean square of 3.30. On their own k-mesh, these sums have 0.63 states per eV and atom at the Fermi level.", "The resistivity times λ is 14.6 × 10⁻¹⁶ Ω m² in the ab plane and 40.3 along c, with a harmonic mean of 18.5."]}, "run_times": {"this_property": ["r²SCAN single point with band energies, 5 runs (6 atoms, 432 k-points): from 10 s (bands at 84 k-points) to 27 s (bands at 320 k-points) on 4 vCPUs (AMD EPYC), summing to 96 s.", "r²SCAN single point with band energies, 2 runs (6 atoms, 432 k-points): 6 s (bands at 480 k-points) and 15 s (bands at 1,200 k-points) on 16 vCPUs (AMD EPYC).", "BoltzTraP2, band interpolation and Boltzmann transport, 4 runs (6 atoms, 6 bands): from 6 s (84 irreducible k-points) to 21 s (1,200 irreducible k-points) on 4 vCPUs (AMD EPYC), summing to 42 s.", "Together these used 15 vCPU-minutes."]}}